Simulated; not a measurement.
{"fragment": "Al(Me-amd)Cl2", "formula": "AlC4H9N2Cl2", "abbreviations": {"Me-amd": "N,N'-dimethylacetamidinate, C4H9N2"}, "face": "RuAl(100)", "about": "Part of a network of reactions for the thermal atomic layer deposition of RuAl on itself. The slab was cut from the crystal at rev-vdW-DF2's lattice (a = 2.993 Å), and is 8.8 Å thick, with its lowest 57% of atoms held and Al outermost. In rev-vdW-DF2 it had the lowest surface energy of 8 endings of 5 low-index faces that aren't polar, each in its smallest cell, at chemical potentials midway between those of the film's equilibria with its two neighbouring solids. In rev-vdW-DF2's tests of this slab with Cl, CO and an adatom, a finer k-mesh than the energies' moved an energy of adsorption by up to 0.02 eV (0.9%), a wider cell (where the site was the same) by 0.02 eV (0.9%), and more held layers by 0.02 eV (1.2%), where the percentages are of those energies' mean size.", "method": "Plane-wave PAW DFT. rev-vdW-DF2 made the structures and vibrations, from starts that learned potentials proposed, and r²SCAN+rVV10, optB88-vdW and RPBE are single points on those structures. optB88-vdW is close kin to rev-vdW-DF2, so their agreement shows little, and RPBE has no dispersion, so it binds large fragments too weakly. A star marks what is adsorbed. Each fragment is alone in its cell on a clean face, where a film that grows is crowded and rough. Energies are electronic, with no zero-point energy unless they say so. The slab is Al48Ru36, with its lowest 48 atoms held, in a cell of 1.07 nm² by 27.5 Å, with a dipole correction. Its k-mesh is 2×2 shifted for structures and 3×3 for energies, which are extrapolated from a Gaussian smearing of 0.2 eV. Each energy had a search for lower electronic states. rev-vdW-DF2's also tested for a magnet, and the other methods have spin only where it found one. Free molecules and solids were relaxed in rev-vdW-DF2 too, in cells and meshes of their own, and each method has one cutoff for them and the slab. Atoms count as bonded within 1.22 times the sum of their covalent radii plus 0.1 Å, and hollows of different stacking aren't told apart. Wavenumbers are with the slab held still, so by the reduced mass the stretch of a bond to one of its atoms is too low, by up to about half where that atom is much the lighter.", "search": "The learned potential PET-MAD relaxed 112 starts, which were made by docking it at random sites. It then tried 96 changes to the lowest. Another learned potential relaxed 144 more starts. DFT relaxed 3 of the proposed structures.", "known_errors": ["Against 9 binding energies of H, O and small molecules on Ru, Rh and Ir, derived from measurements, the mean absolute error was 0.33 eV (29% of the mean size) in rev-vdW-DF2, 0.49 (43%) in r²SCAN+rVV10, 0.33 (29%) in optB88-vdW and 0.29 (25%) in RPBE. In rev-vdW-DF2, all of them were too strong. RPBE's error is mostly that of NH₃ and two alkanes, which it binds too weakly or not at all. In rev-vdW-DF2, 7 differences between them of over 0.2 eV (0.61 on average) were 25% off, and 100% had the right sign. So rev-vdW-DF2 missed our pass mark (0.2 eV and 25%, with differences under 50% off and 85% right in sign). Trends between faces are barely tested. No measured case had a halogen, a precursor or a large ligand, or was on Mo or a compound.", "In all 26 whole reactions that were checked against tabulated enthalpies (of metal halides, carbonyls and RuO₄), all four methods put the way from the gaseous precursor to the film too far uphill, by a mean 1.6 to 1.9 eV a molecule (47% to 57% of the mean size). Their spread doesn't show this error, and how it's shared among the steps is unknown.", "A random 75 early fragments were searched again, about three times as hard and from another seed. In rev-vdW-DF2 that found a state over 0.1 eV lower (3% of a mean formation energy) in 6 of them, by at most 0.8 eV. The larger ones among them had had about 50 to 65 starts on PET-MAD, where later ones have 112."], "first_starts_that_became_something_else_on_PET-MAD": {"Al(Me-amd)Cl* + Cl*": 14, "AlCl2* + Me-amd*": 2}, "adsorption_energy_eV": {"reaction": "Al(Me-amd)Cl2(g) → Al(Me-amd)Cl2*", "rev-vdW-DF2": -2.37, "r²SCAN+rVV10": -2.46, "optB88-vdW": -2.45, "RPBE": -0.85, "range": "1.61 eV, 79% of their mean size (0.09 eV without RPBE)", "signs": "agree"}, "formation_energy_eV": {"reaction": "Al(solid) + 4 CH4(g) + 2 NH3(g) + 2 HCl(g) → Al(Me-amd)Cl2* + 7.5 H2(g)", "rev-vdW-DF2": -1.42, "r²SCAN+rVV10": -1.07, "optB88-vdW": -1.86, "RPBE": 1.16, "range": "3.02 eV, 219% of their mean size (0.79 eV without RPBE)", "signs": "differ, but only by RPBE's"}, "desorption": {"about": "Whole, by detailed balance with an ideal gas, assuming that every collision sticks with no barrier, on 15 sites a nm². It may react sooner. The adsorbate's atoms vibrate harmonically on a rigid slab, with imaginary modes and those under 50 cm⁻¹ raised to that, which understates the entropy of what is loosely bound.", "°C": [200, 300, 400], "rev-vdW-DF2_zero_point_change_on_adsorbing_eV": 0.03, "free_energy_of_adsorption_at_10_Pa_eV": {"rev-vdW-DF2": [-0.77, -0.45, -0.12], "r²SCAN+rVV10": [-0.86, -0.54, -0.22], "optB88-vdW": [-0.85, -0.53, -0.21]}, "log10_rate_constant_per_s": {"rev-vdW-DF2": [-4.4, -0.2, 2.8], "r²SCAN+rVV10": [-5.4, -1.0, 2.1], "optB88-vdW": [-5.3, -0.9, 2.1], "range": [1.0, 0.8, 0.7]}, "unbound_at_this_structure_or_too_weakly_bound_for_a_rate_in": ["RPBE"]}, "in_rev-vdW-DF2": {"bonded": "Al to 4 Al and 1 Ru; N to 1 Al; Cl to 1 Al (×2)", "bonds_to_the_slab_Å": {"Al1–Ru(s)": [2.47], "Al1–Al(s)": [2.73, 2.77, 2.85, 2.88], "N12–Al(s)": [2.04], "Cl17–Al(s)": [2.46], "Cl18–Al(s)": [2.5]}, "own_bonds_Å": {"Al1–N6": 1.92, "C2–N6": 1.46, "N6–C7": 1.34, "C7–C8": 1.5, "C7–N12": 1.34, "N12–C13": 1.46, "Al1–Cl17": 2.33, "Al1–Cl18": 2.3}, "bader_charge_e": -0.54, "bader_charges_e": {"Al1": 2.15, "C2": 0.33, "N6": -1.39, "C7": 1.02, "C8": 0.01, "N12": -1.34, "C13": 0.32, "Cl17": -0.88, "Cl18": -0.88}, "work_function_eV": {"clean": 3.36, "with_it": 2.89}, "d_band_centre_of_the_bonded_atoms_when_clean_eV": -1.24, "largest_move_of_a_slab_atom_Å": 0.54, "wavenumbers_cm-1": "52 67 78 86 91 117 119 136 160 161 169 173 195 208 226 239 282 318 355 365 383 438 525 558 639 820 961 1002 1028 1079 1090 1097 1135 1162 1345 1363 1389 1407 1418 1426 1432 1441 1450 1460 1511 2880 2915 2924 2947 2963 2985 3000 3035 3066", "poses_and_their_eV_above_it_on_the_structures_mesh": [["Al to 4 Al and 1 Ru; N to 1 Al; Cl to 1 Al (×2)", 0.0], ["Al to 4 Al and 1 Ru; N to 1 Al (×2); Cl to 1 Al", 0.13]], "structure_Å": "Al1 0.00 0.00 1.74; C2 2.33 0.64 3.58; H3 3.18 1.31 3.37; H4 2.60 -0.37 3.25; H5 2.17 0.61 4.67; N6 1.12 1.07 2.87; C7 0.61 2.29 3.07; C8 1.18 3.17 4.15; H9 2.27 3.24 4.02; H10 0.76 4.18 4.11; H11 1.00 2.75 5.15; N12 -0.39 2.68 2.27; C13 -1.32 3.67 2.83; H14 -1.41 3.57 3.92; H15 -1.06 4.71 2.57; H16 -2.32 3.46 2.41; Cl17 0.60 -2.09 2.57; Cl18 -2.11 -0.10 2.66; Ru(s) -0.02 0.13 -0.72; Al(s) -0.44 2.39 0.26; Al(s) 2.23 0.60 0.02; Al(s) -2.26 -0.29 0.17; Al(s) 0.46 -2.14 0.12"}, "run_times": ["a search for a fragment's poses with the learned potential PET-MAD (102 atoms): 741 s on 16 vCPUs (Intel Xeon).", "relaxations with a learned potential, and not DFT (102 atoms): 25 s on one shared H100.", "rev-vdW-DF2 relaxation of a slab, 4 runs (84 to 102 atoms): 28 to 460 s each on 16 vCPUs (AMD EPYC).", "rev-vdW-DF2 single point on a slab, with a search for lower electronic states, 3 runs (84 to 102 atoms): 16 to 351 s each on 16 vCPUs (AMD EPYC, Intel Xeon).", "r²SCAN+rVV10 single point on a slab, with a search for lower electronic states, 2 runs (84 to 102 atoms): 105 to 162 s each on 16 vCPUs (AMD EPYC).", "optB88-vdW single point on a slab, with a search for lower electronic states, 2 runs (84 to 102 atoms): 30 to 59 s each on 16 vCPUs (AMD EPYC, Intel Xeon).", "RPBE single point on a slab, with a search for lower electronic states, 2 runs (84 to 102 atoms): 25 to 152 s each on 16 vCPUs (AMD EPYC, Intel Xeon).", "rev-vdW-DF2 force constants of an adsorbate by finite differences in the DFT code, 3 runs (102 atoms): 597 to 704 s each on 16 vCPUs (AMD EPYC, Intel Xeon)."]}